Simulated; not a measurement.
{"formula": "Sr2(NO3)(OH)3", "space_group": "P-62m", "property": "point defect", "of": {"defect": "Sr vacancy"}, "method": {"name": "HSE06 supercell at one k-point, with the atoms held where r²SCAN left them after a search in PBEsol, and corrected for its size", "program": "VASP 6.6.1, with our DFT code for the band gap and the permittivities, and pydefect 0.10.1 for the correction", "known_error": "This sort of defect wasn't checked systematically, but donors' levels deeper than 0.1 eV were 0.3 eV from measured ones on average, and anion vacancies' 0.5 eV; it binds localised holes less deeply than our study in r²SCAN, by up to 2 eV in the widest gaps."}, "notes": ["Charges from +2 to −2 were calculated, in a supercell of 72 atoms whose images lie 9.7 Å apart. There, at one mean-value k-point, away from Γ, VASP relaxed 28 defect structures with PBEsol, and then, with r²SCAN, the best at each charge that the defect held. A relaxation stops, often at its first step in the second functional, once it is predicted to gain under 4 meV more in the first or 8 meV in the second, and that gain is counted. One that runs out of steps may have up to 50 meV left. The size correction (after Kumagai and Oba) uses a static permittivity of 7.8 to 8.8 by axis.", "Only the nearest neighbours are listed, so longer bonds may be left out.", "The remaining notes are on the crystal's structure and ground state.", "The gap in r²SCAN is typically 20 to 30% too narrow, by our tests."], "caution": "Some of these results are doubtful; see the notes after them.", "values": {"host_band_gap_eV": 4.74, "stable_charges": null, "transition_levels": [{"charges": "+1/0", "above_valence_band_eV": null, "below_conduction_band_eV": null}, {"charges": "0/-2", "above_valence_band_eV": null, "below_conduction_band_eV": null}]}, "structure": {"cell": {"a": 6.596, "c": 3.555}, "sites": [["Sr", "2c", "1/3", "2/3", 0], ["N", "1a", 0, 0, 0], ["H", "3g", 0.3082, 0, 0.5], ["O", "3f", 0.8102, 0, 0], ["O", "3g", 0.4543, 0, 0.5]], "relaxed_in": "r²SCAN", "starting_structure": "a measured one from the Crystallography Open Database"}, "ground_state": {"method": "r²SCAN", "program": "our DFT code", "energy_above_hull_meV_per_atom": 0, "magnetic_order": "none"}, "notes_on_the_results": {"notes": ["VASP then ran HSE06 on four of the defect's structures and on the perfect cell, with the atoms held. Those are the states that were stable in r²SCAN or might become so, and the hybrid hasn't tested any other charge. The valence-band top is the perfect cell's highest level, moved by r²SCAN's step from its k-point to the true top, and the gap of 4.7 eV is HSE06's by our DFT code.", "The study in r²SCAN has these doubts. The closed shell at a charge of 0 came out unstable beside a stable open one, from whose structure it wasn't started. So a lower form or spin of it may have been missed, and its energy and levels aren't settled. By this method a hole also traps itself in the perfect crystal, by 0.91 eV, so no more than the rest of its depth binds it to the defect. The hybrid ran only on its structures, so a level beside a charge of 0 isn't settled here either.", "As the Fermi level rises through the gap, the defect's charge seems to go from +1 to 0, then −2. (+1/0) isn't settled, and came out 1.94 eV above the valence-band top and 2.81 eV below the conduction-band bottom. (0/−2) isn't settled, and came out 1.99 eV above the valence-band top and 2.75 eV below the conduction-band bottom. It takes more than one electron at once (negative U), and there the charge −1 lies 0.54 eV higher.", "Counting from the valence-band top, the study from r²SCAN's energies, in the same gap, has (+1/−1) unsettled at 1.56 eV; (−1/−2) at 2.39 eV. That study's energy at a charge of −1 isn't plain r²SCAN's, whose self-interaction tends to spread a carrier. The trapped hole's energy is taken from its orbital, as calculated in the same structure without that carrier. Not all of that study's levels are settled.", "At a charge of −2, its 9 nearest O (at first 2.62 to 2.80 Å away) move about 0.1 Å outwards, and its 6 nearest H (at first 2.90 Å away) move about 0.55 Å inwards. At a charge of 0, one H atom nearby moves 1.9 Å towards the site, and then has 1 O at 1.00 Å, while one other H atom moves 1.0 Å towards the site, and two O have formed a bond of 1.48 Å. At a charge of +1, with one unpaired electron and 98% of the atoms' spin on two O, one H atom nearby moves 2.3 Å, and then has 1 O at 0.98 Å, while one other H atom moves 2.0 Å towards the site, and two O have formed a bond of 1.34 Å.", "At a charge of 0, HSE06 leaves a force of 1.1 eV/Å, net of any in the perfect cell, on an atom, so that state might gain up to some tenths of an eV by relaxing. With self-interaction taken out, the study in r²SCAN traps a hole 2.39 eV from the valence-band top, at a charge of −1. Methods can differ by half an eV or more on such a carrier, even on one structure.", "At a charge of +2, +1 and 0 at least one starting structure didn't settle, or rearranged the whole cell, and is left out. At a charge of 0 or above, the vacancy's holes can bond the anions around it in many ways. So further starting structures brought those anions together, or moved one towards the empty site. The most promising new structures, if any, were also relaxed in r²SCAN, and count where it finds them clearly lower. A still lower one isn't ruled out.", "HSE06 often makes so wide a gap too narrow, by a few tenths of an eV or, in the widest, by over 2 eV, so levels may lie further from one edge or both than is given, and one just inside the true gap may be missed."]}, "run_times": {"this_property": ["Our DFT code, r²SCAN single point (12 atoms, 112 k-points): 6 s on 4 vCPUs (AMD EPYC).", "Our DFT code, HSE06 single point with band energies (12 atoms, 54 k-points, bands at 2 k-points): 23 s on 16 vCPUs (AMD EPYC).", "Our DFT code, r²SCAN single point with band energies (12 atoms, 200 k-points, bands at 4 k-points): 7 s on 4 vCPUs (AMD EPYC).", "Our DFT code, r²SCAN DFPT Γ-point phonons, permittivity and Born charges with their ground state (12 atoms, 112 k-points, further k-points of its own for the field's response): 17 s on 16 vCPUs (AMD EPYC).", "pydefect, finite-size charge corrections, 37 runs: 2 to 5 s each on 4 vCPUs, summing to 92 s.", "Its runs, timed or not, include those on the perfect crystal, and the semilocal search for the defect's structures."]}}